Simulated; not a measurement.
{"formula": "LaBi3Te6", "space_group": "P2_1/m", "property": "point defect", "of": {"defect": "Te on Bi's site", "site": ["Bi", "2e", 0.9598, 0.25, 0.6953]}, "method": {"name": "HSE06 supercell at one k-point, with the atoms held where r²SCAN+rVV10 left them after a search in PBEsol, and corrected for its size", "program": "VASP 6.6.1, with our DFT code for the band gap and the permittivities, and pydefect 0.10.1 for the correction"}, "notes": ["Charges from +1 to −1 were calculated, in a supercell of 60 atoms whose images lie 13.1 Å apart. There, at one mean-value k-point, away from Γ, VASP relaxed 13 defect structures with PBEsol, and then, with r²SCAN+rVV10, the best at each charge that the defect held. A relaxation stops, often at its first step in the second functional, once it is predicted to gain under 4 meV more in the first or 8 meV in the second, and that gain is counted. One that runs out of steps may have up to 50 meV left. The size correction (after Kumagai and Oba) uses a static permittivity of 25 to 43 by axis. Of three sites it is on the one that is lowest at a charge of +1, by 0.14 and 0.25 eV in PBEsol. Its other charges were started only there, and on another site its levels may differ.", "Only the nearest neighbours are listed, so longer bonds may be left out.", "The remaining notes are on the crystal's structure and ground state.", "The ground state's band edges weren't searched for again with spin–orbit coupling, so its gap with that may be too wide. The ground state's two gaps alone don't show whether spin–orbit coupling has inverted the bands.", "Without spin–orbit coupling, the gap in r²SCAN+rVV10 of a compound of Pb, Bi or Po can be far wider than the real one, as it is in PbTe and Bi₂Te₃.", "With spin–orbit coupling a gap in r²SCAN+rVV10 is usually too narrow, unless the bands are inverted, so it needn't be nearer the real one than the gap without."], "values": {"host_band_gap_eV": 1.13, "stable_charges": [1, -1], "further_charges_may_be_stable": true, "transition_levels": [{"charges": "+1/-1", "above_valence_band_eV": 0.61, "below_conduction_band_eV": 0.52}]}, "structure": {"cell": {"a": 13.141, "b": 4.403, "c": 13.132, "beta": 110.34}, "sites": [["La", "2e", 0.1959, 0.25, 0.0437], ["Bi", "2e", 0.3423, 0.25, 0.4501], ["Bi", "2e", 0.6028, 0.25, 0.1483], ["Bi", "2e", 0.9598, 0.25, 0.6953], ["Te", "2e", 0.1217, 0.25, 0.4759], ["Te", "2e", 0.2342, 0.25, 0.8005], ["Te", "2e", 0.5626, 0.25, 0.3862], ["Te", "2e", 0.6011, 0.25, 0.9201], ["Te", "2e", 0.7577, 0.25, 0.7478], ["Te", "2e", 0.9721, 0.25, 0.1081]], "relaxed_in": "r²SCAN+rVV10", "starting_structure": "a calculated one from the Alexandria database"}, "ground_state": {"method": "r²SCAN+rVV10", "program": "our DFT code", "energy_above_hull_meV_per_atom": 27, "magnetic_order": "none"}, "notes_on_the_results": {"notes": ["VASP then ran HSE06 on three of the defect's structures and on the perfect cell, with the atoms held. Those are the states that were stable in r²SCAN or might become so, and the hybrid hasn't tested any other charge. The valence-band top is the perfect cell's highest level, moved by r²SCAN's step from its k-point to the true top, and the gap of 1.1 eV is HSE06's by our DFT code. These values leave out spin–orbit coupling, which narrows the ground state's gap by 0.79 eV.", "As the Fermi level rises through the gap, the defect's charge goes from +1 to −1. (+1/−1) lies 0.61 eV above the valence-band top and 0.52 eV below the conduction-band bottom. It takes more than one electron at once, but there the charge 0 lies 0.03 eV higher, so near that a negative U isn't shown.", "Counting from the valence-band top, the study from r²SCAN+rVV10's energies, in the same gap, has (+1/0) at 0.58 eV; (0/−1) at 0.61 eV.", "At a charge of +1, it has 6 Te at 2.90 to 3.40 Å, where Bi had 6 Te at 2.97 to 3.38 Å. At a charge of −1, it has 5 Te at 2.84 to 3.45 Å, where Bi had 6 Te at 2.97 to 3.38 Å (of which 1 Te is now 3.51 Å away)."], "on_the_method": {"known_error": "This sort of defect wasn't checked systematically, but donors' levels deeper than 0.1 eV were 0.3 eV from measured ones on average, and anion vacancies' 0.5 eV."}}, "run_times": {"this_property": ["Our DFT code, r²SCAN single point (20 atoms, 18 k-points): 17 s on 4 vCPUs (AMD EPYC).", "Our DFT code, r²SCAN single point (20 atoms, 56 k-points): 16 s on 16 vCPUs (AMD EPYC).", "Our DFT code, r²SCAN single point with band energies, 4 runs (20 atoms): from 13 s (36 k-points, bands at 4 k-points) to 28 s (18 k-points, bands at 45 k-points) on 16 vCPUs (AMD EPYC), summing to 90 s.", "Our DFT code, HSE06 single point with band energies (20 atoms, 18 k-points, bands at 3 k-points): 6.2 min on 32 vCPUs (AMD EPYC).", "Our DFT code, r²SCAN DFPT Γ-point phonons, permittivity and Born charges with their ground state (20 atoms, 36 k-points, 256-point k-mesh for the field's response in a reduced basis): 54 min on 16 vCPUs (AMD EPYC).", "Our DFT code, r²SCAN DFPT permittivity and Born charges with their ground state (20 atoms, 140 k-points, further k-points of its own for the field's response): 6.6 min on 16 vCPUs (AMD EPYC).", "pydefect, finite-size charge corrections, 17 runs: 2 to 4 s each on 4 vCPUs (Intel Xeon), summing to 39 s.", "Its runs, timed or not, include those on the perfect crystal, and the semilocal search for the defect's structures."]}}